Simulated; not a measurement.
{"series": "Binding of C₃H₄N₂, to give Pb(II) with n × pyrazole, at a net charge of +2", "what_changes": "the number of ligands, n", "about": "These values are gathered from the members' own records, and the series may have further members that aren't given here. A pair of members is compared in the methods that have both. The methods disagree on it if two put it in opposite orders, each by more than any stated margin, and it's otherwise too close to tell if one is within that margin. Signs are counted likewise. A percentage is null where the mean size is within the margin. Agreement between methods doesn't show that they're right.", "quantities": [{"quantity": "log₁₀ K of binding, with 12 outer waters", "methods_and_checks": ["Single points in def2-TZVPD and SMD water, with any CCSD(T) in a local approximation (DLPNO) and near its basis limit, on B3LYP-D4's structures and vibrations of the lowest forms that a learned potential proposed, at 25 °C. Any CCSD(T) has ωB97M-V's outer waters. All methods share their arrangements, which scatter by about 6 kJ/mol a solute, so small differences between members may be chance. Against 553 binding constants that were measured, or follow from measured constants, ωB97M-V's values with 12 outer waters were 2.5 powers of ten off on average (50% of their mean size), with a mean error of +1.8. The other methods' average misses were: PBE0-D3(BJ) 3.3, r²SCAN-D4 2.9, CCSD(T) 2.5 (on 131). Between like-charged cases that differ only in the ion or the ligand, the 2741 changes were off by 67% of their measured mean size, and 92% of the 1754 of a power of ten or more had the right sign. Within one oxidation state, the 2708 changes were off by 67% of their measured mean size, and 92% of the 1736 of a power of ten or more had the right sign. The check of ωB97M-V, whose marks were 2 powers of ten, 50% and 85%, was missed."], "members": [{"member": "n = 1", "note": "[Pb(H₂O)₆]²⁺ + C₃H₄N₂ ⇌ [Pb(C₃H₄N₂)(H₂O)₅]²⁺ + H₂O.", "ωB97M-V": 2.7, "PBE0-D3(BJ)": 1.0, "r²SCAN-D4": 1.4}, {"member": "n = 2", "note": "[Pb(C₃H₄N₂)(H₂O)₅]²⁺ + C₃H₄N₂ ⇌ [Pb(C₃H₄N₂)₂(H₂O)₄]²⁺ + H₂O.", "ωB97M-V": 0.8, "PBE0-D3(BJ)": -0.2, "r²SCAN-D4": -0.1}], "agreement": {"margin": 0.5, "all methods": {"on_each_member's_sign": {"agree": 1, "disagree": 0, "too_close_to_tell": 1}, "on_each_pair's_order": {"agree": 1, "disagree": 0}}, "PBE0-D3(BJ) against ωB97M-V": {"on_each_member's_sign": {"agree": 1, "disagree": 0, "too_close_to_tell": 1}, "on_each_pair's_order": {"agree": 1, "disagree": 0}, "mean_difference": -1.35, "mean_absolute_difference_as_percent_of_the_mean_size": 77.1, "mean_absolute_difference_in_changes_between_members_as_percent_of_their_mean_size": 36.8}, "r²SCAN-D4 against ωB97M-V": {"on_each_member's_sign": {"agree": 1, "disagree": 0, "too_close_to_tell": 1}, "on_each_pair's_order": {"agree": 1, "disagree": 0}, "mean_difference": -1.1, "mean_absolute_difference_as_percent_of_the_mean_size": 62.9, "mean_absolute_difference_in_changes_between_members_as_percent_of_their_mean_size": 21.1}}}, {"quantity": "log₁₀ K of binding, with no outer waters", "methods_and_checks": ["Single points in def2-TZVPD and SMD water, with any CCSD(T) in a local approximation (DLPNO) and near its basis limit, on B3LYP-D4's structures and vibrations of the lowest forms that a learned potential proposed, at 25 °C. Each species' form was chosen by ωB97M-V, allowing for outer waters, and so needn't be its lowest without them, or in another method. Against 553 binding constants that were measured, or follow from measured constants, ωB97M-V's values with no outer waters were 9.3 powers of ten off on average (185% of their mean size), with a mean error of +9.3. The other methods' average misses were: PBE0-D3(BJ) 10.0, r²SCAN-D4 10.1, LC-ωPBE-D3(BJ) 10.4, CCSD(T) 9.1 (on 188). Between like-charged cases that differ only in the ion or the ligand, the 2741 changes were off by 121% of their measured mean size, and 93% of the 1754 of a power of ten or more had the right sign. Within one oxidation state, the 2708 changes were off by 120% of their measured mean size, and 93% of the 1736 of a power of ten or more had the right sign. The check of ωB97M-V, whose marks were 2 powers of ten, 50% and 85%, was missed."], "members": [{"member": "n = 1", "note": "[Pb(H₂O)₆]²⁺ + C₃H₄N₂ ⇌ [Pb(C₃H₄N₂)(H₂O)₄]²⁺ + 2 H₂O.", "ωB97M-V": 0.0, "PBE0-D3(BJ)": 0.8, "r²SCAN-D4": -0.6, "LC-ωPBE-D3(BJ)": 1.4, "CCSD(T)": 0.7}, {"member": "n = 2", "note": "[Pb(C₃H₄N₂)(H₂O)₄]²⁺ + C₃H₄N₂ ⇌ [Pb(C₃H₄N₂)₂(H₂O)₄]²⁺.", "ωB97M-V": -0.8, "PBE0-D3(BJ)": -0.8, "r²SCAN-D4": -0.6, "LC-ωPBE-D3(BJ)": -0.8}], "agreement": {"margin": 0.5, "all methods": {"on_each_member's_sign": {"agree": 1, "disagree": 1}, "on_each_pair's_order": {"agree": 0, "disagree": 0, "too_close_to_tell": 1}}, "PBE0-D3(BJ) against ωB97M-V": {"on_each_member's_sign": {"agree": 1, "disagree": 0, "too_close_to_tell": 1}, "on_each_pair's_order": {"agree": 1, "disagree": 0}, "mean_difference": 0.4, "mean_absolute_difference_as_percent_of_the_mean_size": null, "mean_absolute_difference_in_changes_between_members_as_percent_of_their_mean_size": 100.0}, "r²SCAN-D4 against ωB97M-V": {"on_each_member's_sign": {"agree": 1, "disagree": 0, "too_close_to_tell": 1}, "on_each_pair's_order": {"agree": 0, "disagree": 0, "too_close_to_tell": 1}, "mean_difference": -0.2, "mean_absolute_difference_as_percent_of_the_mean_size": null, "mean_absolute_difference_in_changes_between_members_as_percent_of_their_mean_size": 100.0}, "LC-ωPBE-D3(BJ) against ωB97M-V": {"on_each_member's_sign": {"agree": 1, "disagree": 0, "too_close_to_tell": 1}, "on_each_pair's_order": {"agree": 1, "disagree": 0}, "mean_difference": 0.7, "mean_absolute_difference_as_percent_of_the_mean_size": null, "mean_absolute_difference_in_changes_between_members_as_percent_of_their_mean_size": 175.0}}}, {"quantity": "the product's shortest bond from the centre to that ligand, in Å", "methods_and_checks": ["B3LYP-D4 in C-PCM water, with no outer waters. Each species' form was chosen by ωB97M-V, allowing for outer waters, and so needn't be its lowest without them, or in another method."], "members": [{"member": "n = 1", "note": "In [Pb(C₃H₄N₂)(H₂O)₄]²⁺.", "B3LYP-D4": 2.492}, {"member": "n = 2", "note": "In [Pb(C₃H₄N₂)₂(H₂O)₄]²⁺.", "B3LYP-D4": 2.467}]}]}